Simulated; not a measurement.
{"formula": "Tl3Ca2Cl7", "space_group": "Cmmm", "property": "band gap", "method": {"name": "HSE06, without phonons or spin–orbit coupling, but for the values that name the coupling", "program": "dft", "known_error": "In our tests on ten halides of Tl or Pb, HSE06 without spin–orbit coupling missed the measured gap by 0.3 eV on average, either way."}, "notes": ["HSE06's band edges were sought on its k-mesh, at points where the ground state's bands lie at or near their edges, and where its own levels pointed to a narrower gap. So a place that symmetry doesn't fix is usually taken from those bands, and is only rough.", "The change that spin–orbit coupling makes to the gap is from HSE06 made self-consistent with it.", "In our tests on five halides of Tl or Pb, HSE06's gap with the coupling was 0.4 to 1.0 eV narrower than the measured one.", "Coordinates of k are in the reciprocal axes of the conventional cell."], "caution": "The crystal's structure or ground state is in some doubt; see the notes after the results.", "values": {"band_gap_eV": 4.27, "gap_type": "indirect", "valence_top_at": "near k = (0.33, 1, 0)", "conduction_bottom_at": "zone-boundary point k = (0, 1, 0)", "least_direct_gap_eV": 4.32, "least_direct_gap_at": "near k = (0.43, 1, 0)", "band_gap_with_spin_orbit_eV": 3.95, "least_direct_gap_with_spin_orbit_eV": 4.08}, "structure": {"cell": {"a": 5.352, "b": 25.234, "c": 5.183}, "sites": [["Tl", "2a", 0, 0, 0], ["Tl", "4i", 0, 0.192, 0], ["Ca", "4j", 0, 0.3936, 0.5], ["Cl", "2c", 0.5, 0, 0.5], ["Cl", "4i", 0, 0.3969, 0], ["Cl", "4j", 0, 0.1009, 0.5], ["Cl", "4j", 0, 0.29, 0.5]], "relaxed_in": "r²SCAN+rVV10", "starting_structure": "a calculated one from the Alexandria database"}, "ground_state": {"method": "r²SCAN+rVV10", "program": "dft", "energy_above_hull_meV_per_atom": 81, "band_gap_eV": 3.52, "band_gap_with_spin_orbit_eV": 3.18, "magnetic_order": "none"}, "notes_on_the_results": {"notes": ["The remaining notes are on the crystal's structure and ground state.", "The crystal's strongest bonds, judged by their lengths, formed layers before its relaxation, and now form a three-dimensional network."]}, "run_times": {"this_property": ["HSE06 single point with band energies, 2 runs (12 atoms): 13 s (20 k-points, bands at 7 k-points) and 13 s (12 k-points, bands at 2 k-points) on 16 vCPUs (Intel Xeon).", "HSE06+SOC single point with band energies (12 atoms, 12 k-points, bands at 2 k-points): 2.3 min on 16 vCPUs (Intel Xeon).", "Together these used 44 vCPU-minutes."]}}